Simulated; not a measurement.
{"formula": "Ba12Ag2Au5", "space_group": "C2/m", "property": "electric field gradients and quadrupole couplings", "method": {"name": "r²SCAN", "program": "dft", "known_error": "In our tests on 74 crystals, 83 quadrupole couplings of various elements lay typically 10% from the measured ones, and within 25% four times in five, though small ones can be far off."}, "notes": ["The gradients are for atoms at rest. Vzz is the tensor's principal value of largest size. A coupling is the size of eQVzz/h, for the isotope's tabulated quadrupole moment Q (Stone, IAEA, INDC(NDS)-0833, 2021). A site's number counts its element's sites in the structure's order. The gradients are calculated with harder PAW data than usual, which can change the gradients at elements other than Au by about a tenth.", "Spin–orbit coupling is left out, which can move the gradients at and beside Au. In our tests it moved some heavy elements' by next to nothing, and Bi's in Bi₂Se₃ by over half."], "caution": "Some of these results are doubtful; see the notes after them.", "values": {"sites": {"Ba1": {"Vzz_1e21_V_per_m2": -8.03, "asymmetry": 0.97, "isotope": "137Ba", "quadrupole_coupling_size_MHz": 45.8, "highest_NQR_line_MHz": 26.3}, "Ba2": {"Vzz_1e21_V_per_m2": -2.96, "asymmetry": 0.16, "isotope": "137Ba", "quadrupole_coupling_size_MHz": 16.9, "highest_NQR_line_MHz": 8.48}, "Ba3": {"Vzz_1e21_V_per_m2": -6.04, "asymmetry": 0.48, "isotope": "137Ba", "quadrupole_coupling_size_MHz": 34.5, "highest_NQR_line_MHz": 17.9}, "Ba4": {"Vzz_1e21_V_per_m2": -4.28, "asymmetry": 0.95, "isotope": "137Ba", "quadrupole_coupling_size_MHz": 24.4, "highest_NQR_line_MHz": 13.9}, "Ag": {"Vzz_1e21_V_per_m2": -9.16, "asymmetry": 0.18}}}, "structure": {"cell": {"a": 17.365, "b": 8.823, "c": 11.883, "beta": 107.83}, "sites": [["Ba", "4i", 0.0802, 0, 0.8017], ["Ba", "4i", 0.4608, 0, 0.1634], ["Ba", "8j", 0.1307, 0.252, 0.4994], ["Ba", "8j", 0.1901, 0.2439, 0.1525], ["Ag", "4g", 0, 0.1655, 0], ["Au", "2c", 0, 0, 0.5], ["Au", "4i", 0.2658, 0, 0.0105], ["Au", "4i", 0.2822, 0, 0.6329]], "relaxed_in": "r²SCAN", "starting_structure": "a calculated one from the Alexandria database"}, "ground_state": {"method": "r²SCAN", "program": "dft", "energy_above_hull_meV_per_atom": 55, "magnetic_order": "none"}, "notes_on_the_results": {"notes": ["By Löwdin's projections, Au1's d orbitals hold 9.68 electrons, and dxy + dx²−y² − (dxz + dyz)/2 − dz² is −0.02, with z along the axis of Vzz; Au2's d orbitals hold 9.69 electrons, and dxy + dx²−y² − (dxz + dyz)/2 − dz² is +0.01, with z along the axis of Vzz; Au3's d orbitals hold 9.71 electrons, and dxy + dx²−y² − (dxz + dyz)/2 − dz² is −0.02, with z along the axis of Vzz. These counts move charge from anions to cations, so they compare only between sites with like neighbours, and to about 0.03 electron. A positive imbalance makes Vzz more positive, but uneven p orbitals, which aren't counted, often outweigh it.", "At Ba1, Ba2, Ba3, Ba4 and Ag, a coarser mesh of k-points may change the gradient by up to a quarter, or by 0.04 × 10²¹ V/m² where it is small.", "Where the asymmetry is near 1, Vzz's sign and axis say little.", "The remaining notes are on the crystal's structure and ground state.", "No moments are counted, by the atomic spheres and the net moment, but the run that gives the ground state's energy is spin-polarised, which the real crystal may not be. Its spin density's absolute value adds up to 0.08 μB per atom. Other results here may be for a state without spin."]}, "run_times": {"this_property": ["r²SCAN single point with electric field gradients, 2 runs (19 atoms, 800 eV cutoff): 63 s (120 k-points) and 4.3 min (240 k-points) on 16 vCPUs.", "r²SCAN single point (19 atoms, 120 k-points, spin-polarised): 5.3 min on 16 vCPUs (Intel Xeon).", "Together these used 2.8 vCPU-hours."]}}